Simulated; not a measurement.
{"formula": "Zn2SiO5", "space_group": "Imm2", "property": "electronic permittivity and Born charges", "method": {"name": "HSE06 perturbation theory, with the ions held, on the structure from r²SCAN", "program": "dft", "known_error": "In our tests of HSE06 on 19 crystals without moments, the electronic permittivity was typically 2% from the measured one, and at worst 35% too low."}, "notes": ["The indices and the reflectance, at normal incidence, hold well below the gap and above the vibrations, and the polarisability is by Clausius and Mossotti's relation. A single permittivity is a mean over directions, and the single index and the reflectance follow from the mean electronic permittivity. The principal indices are listed lowest first, and the birefringence is their spread.", "Tensors have x along a and y in the plane of a and b, and a Born tensor is that of the atom at its site's listed position, with a row for each direction of the field. An element's sites are numbered in the structure's order.", "The structure's stability wasn't tested in HSE06.", "The remaining notes are on the crystal's structure and ground state.", "The gap in r²SCAN is typically 20 to 30% too narrow, by our tests."], "values": {"electronic_permittivity": 2.61, "refractive_index": 1.62, "principal_refractive_indices": [1.593, 1.594, 1.659], "birefringence": 0.066, "reflectance_below_the_gap": 0.055, "electronic_polarisability_Å3_per_formula_unit": 9.05, "electronic_permittivity_tensor": [[2.75, 0, 0], [0, 2.54, 0], [0, 0, 2.54]], "born_charges_e": [{"site": "Zn", "mean": 2.1, "tensor": [[2.1, -0.07, -0.04], [0.06, 2.11, 0], [0.05, -0.04, 2.09]]}, {"site": "Si", "mean": 3.09, "tensor": [[2.95, 0, 0], [0, 3.16, -0.09], [0, -0.22, 3.16]]}, {"site": "O1", "mean": -1.84, "tensor": [[-1.11, 0, 0], [0, -3.08, 0], [0, 0, -1.34]]}, {"site": "O2", "mean": 0.24, "tensor": [[1.09, 0, 0], [0, -0.26, 0], [0, 0, -0.13]]}, {"site": "O3", "mean": -1.15, "tensor": [[-1.58, 0, -0.44], [0, -1.33, 0], [0.09, 0, -0.54]]}, {"site": "O4", "mean": -1.81, "tensor": [[-1.95, 0, 0], [0, -1.11, -0.05], [0, 0.02, -2.37]]}, {"site": "O5", "mean": -1.76, "tensor": [[-1.8, -0.51, 0.38], [-0.54, -1.64, -0.07], [0.33, -0.13, -1.85]]}]}, "structure": {"cell": {"a": 7.686, "b": 11.125, "c": 5.078}, "sites": [["Zn", "8e", 0.2222, 0.1541, 0], ["Si", "4d", 0, 0.1376, 0.488], ["O", "2a", 0, 0, 0.3782], ["O", "2b", 0, 0.5, 0.629], ["O", "4c", 0.3471, 0, 0.9613], ["O", "4d", 0, 0.1431, 0.8072], ["O", "8e", 0.1733, 0.1996, 0.3665]], "relaxed_in": "r²SCAN", "starting_structure": "a calculated one from the Alexandria database"}, "ground_state": {"method": "r²SCAN", "program": "dft", "energy_above_hull_meV_per_atom": 115, "magnetic_order": "none"}, "run_times": {"this_property": ["HSE06 single point (16 atoms, 24 k-points): 26 s on 16 vCPUs (AMD EPYC).", "HSE06 DFPT permittivity and Born charges with their ground state (16 atoms, 24 k-points): 10 min on 16 vCPUs (AMD EPYC).", "Together these used 2.9 vCPU-hours."]}}